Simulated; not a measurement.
{"formula": "Y2Au4InGa3", "space_group": "P-4m2", "property": "electric field gradients and quadrupole couplings", "method": {"name": "r²SCAN", "program": "dft", "known_error": "These runs use's own PAW data, which differ from the ground state's."}, "notes": ["The gradients are for atoms at rest. Vzz is the tensor's principal value of largest size. A coupling is the size of eQVzz/h, for the isotope's tabulated quadrupole moment Q (Stone, IAEA, INDC(NDS)-0833, 2021). A site's number counts its element's sites in the structure's order.", "Spin–orbit coupling is left out, which can move the gradients at and beside Au and In. In our tests it moved some heavy elements' by next to nothing, and Bi's in Bi₂Se₃ by over half."], "caution": "Some of these results are doubtful; see the notes after them.", "values": {"sites": {"Y": {"Vzz_1e21_V_per_m2": 3.4, "asymmetry": 0.1}, "Au1": {"Vzz_1e21_V_per_m2": -6.37, "asymmetry": 0.0, "Vzz_axis": "along c", "isotope": "197Au", "quadrupole_coupling_size_MHz": 84.2, "highest_NQR_line_MHz": 42.1}, "Au2": {"Vzz_1e21_V_per_m2": -6.63, "asymmetry": 0.0, "Vzz_axis": "along c", "isotope": "197Au", "quadrupole_coupling_size_MHz": 87.7, "highest_NQR_line_MHz": 43.9}, "Au3": {"Vzz_1e21_V_per_m2": -4.33, "asymmetry": 0.25, "Vzz_axis": "along c (towards a neighbouring Ga)", "isotope": "197Au", "quadrupole_coupling_size_MHz": 57.3, "highest_NQR_line_MHz": 29.0}, "In": {"Vzz_1e21_V_per_m2": -5.3, "asymmetry": 0.0, "isotope": "115In", "quadrupole_coupling_size_MHz": 98.9, "highest_NQR_line_MHz": 16.5}, "Ga1": {"Vzz_1e21_V_per_m2": -1.5, "asymmetry": 0.0, "isotope": "69Ga", "quadrupole_coupling_size_MHz": 6.21, "highest_NQR_line_MHz": 3.1}, "Ga2": {"Vzz_1e21_V_per_m2": -1.14, "asymmetry": 0.09, "isotope": "69Ga", "quadrupole_coupling_size_MHz": 4.72, "highest_NQR_line_MHz": 2.37}}}, "structure": {"cell": {"a": 4.279, "c": 11.112}, "sites": [["Y", "2g", 0, 0.5, 0.2361], ["Au", "1a", 0, 0, 0], ["Au", "1b", 0.5, 0.5, 0], ["Au", "2g", 0, 0.5, 0.6497], ["In", "1c", 0.5, 0.5, 0.5], ["Ga", "1d", 0, 0, 0.5], ["Ga", "2g", 0, 0.5, 0.8701]], "relaxed_in": "r²SCAN", "starting_structure": "a calculated one from the Alexandria database"}, "ground_state": {"method": "r²SCAN", "program": "dft", "energy_above_hull_meV_per_atom": 29, "magnetic_order": "none"}, "notes_on_the_results": {"notes": ["At Au3, a coarser mesh of k-points changes the gradient by 5%.", "By Löwdin's projections in the DFT code, Au1's d orbitals hold 9.59 electrons, and dxy + dx²−y² − (dxz + dyz)/2 − dz² is +0.03, with z along the axis of Vzz; Au2's d orbitals hold 9.59 electrons, and dxy + dx²−y² − (dxz + dyz)/2 − dz² is +0.03, with z along the axis of Vzz; Au3's d orbitals hold 9.57 electrons, and dxy + dx²−y² − (dxz + dyz)/2 − dz² is +0.02, with z along the axis of Vzz. These counts move charge from anions to cations, so they compare only between sites with like neighbours, and to about 0.03 electron. A positive imbalance makes Vzz more positive, but uneven p orbitals, which aren't counted, often outweigh it.", "The gradient at Au1, Au2 and Au3 is less sure than the known error says. Those of linear gold(I) were 11 to 38% too small, and those of square-planar gold(III) up to 1.9 mm/s off, most of all where the measured one is near zero.", "At Y, In, Ga1 and Ga2, a coarser mesh of k-points may change the gradient by up to a quarter, or by 0.04 × 10²¹ V/m² where it is small."]}, "run_times": {"this_property": ["r²SCAN single point with electric field gradients (10 atoms, 1,960 k-points): 3.1 min on 4 vCPUs (Intel Xeon).", "r²SCAN single point with electric field gradients on a coarser k-mesh as a check (10 atoms, 968 k-points): 82 s on 4 vCPUs (Intel Xeon).", "r²SCAN single point (10 atoms, 432 k-points): 43 s on 4 vCPUs (AMD EPYC).", "Together these used 21 vCPU-minutes."]}}